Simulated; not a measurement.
{"material": "Ru₂Si on ZnO(000-1)", "family": "contacts to zinc oxide and gallium oxide", "design": {"semiconductor": "ZnO", "face": "(000-1)", "contact": "Ru2Si"}, "name": "Ru₂Si on ZnO(000-1)", "semiconductor": "ZnO", "semiconductor_face": "(000-1)", "contact": "Ru2Si", "contact_structure": "Co₂Si type", "contact_space_group": "Pnma", "spin": "none, so any magnetic order is left out", "terminating_element": null, "segregated_element": null, "method": "Periodic cells of alternating semiconductor and contact, each with two interfaces and its own orientation of the contact, which takes the strain. The learned potential PET-MAD chose each cell's endings and arrangement. Our DFT code then relaxed all but the semiconductor's middle in r²SCAN (PAW, 480 eV). A barrier joins r²SCAN's Fermi level to the bulk's HSE06 band edges through the electrostatic potential in that middle, with spin–orbit coupling in the valence edge. It is the named face's, and the interface energy is the mean of that face's and the opposite one's. The interface energy is against the bulk semiconductor and the strained contact, whose strain energy is the learned potential's, at the chemical potentials given, and against the pure element for any added atoms. A relaxation has settled once its forces are under 0.12 eV/Å and the next step promises under 0.03 eV, or once they are under 0.35 eV/Å and two steps have gained under 0.03 eV.", "check_against_measurements": {"summary": "This method failed its comparison with measurements on such contacts. Against published electron barriers of 28 contacts on ZnO and β-Ga₂O₃, it was 0.57 eV off (root mean square), and 0.28 eV too low on average. The difference between two contacts was 0.75 eV off, which is worse than the 0.25 eV of predicting none, as it makes barriers vary with the metal far more than measured ones do. Compounds and interface energies are unchecked. That comparison came before the search was made to favour stoichiometric faces, and a rerun of most of its cases was still worse than predicting none. The calculated gaps of ZnO and β-Ga₂O₃ are only 2.50 and 4.19 eV, against a measured 3.35 (as quoted in Allen's thesis, University of Canterbury, 2008) and 4.88 (as quoted by Mock et al., Physical Review B 96, 245205, 2017), so hole barriers are probably too low. So these values are this method's, and aren't known to be a real contact's.", "properties": {}}, "notes": ["a negative interface energy may mean that the two crystals gain by reacting, or may come from a free chemical potential's being put in the middle of its range. The barrier is that of the arrangements found, and another search could give a different one", "on this polar face the barrier is rough, as the potential's slope in the semiconductor's middle is followed in a straight line to the face", "every interface is clean and at 0 K; the search lets the outer 3 to 4 Å of each crystal mix, which for a reactive metal can take up most or all of the contact, as that may be only 11 Å thick", "the search is short and can miss the lowest arrangement, and the barriers have no image lowering or band bending", "the k-mesh is shifted to leave out the zone's centre, so states at a band's very edge aren't sampled; a negative barrier means that the Fermi level lies in the band, and its size is rough", "VASP supplied the band edges' small steps from the k-mesh to the true extrema, and the spin–orbit shift", "the search could add or remove outer atoms, so the element that meets the contact needn't be the one that usually ends this face"], "caution": "Some of these results are doubtful; see the notes after them.", "electron_barrier_eV": -0.52, "hole_barrier_eV": 3.02, "hse06_band_gap_eV": 2.5, "interface_energy_J_per_m2": -0.3, "values_are": "means over the cells", "cells_without_a_result": 0, "barrier_standard_error_eV": 0.27, "barrier_standard_error_is": "from the 0.27 eV by which such a contact's cells usually scatter", "chemical_potentials_against_the_elements_eV": {"Zn": -1.64, "O": -1.64, "Ru": -0.3, "Si": -0.6}, "cells": [{"contact_face": "(100)", "contact_strains_percent": [7.0, 0.4], "area_angstrom2": 63.6, "formula": "O63Ru34Si23Zn55", "electron_barrier_eV": -0.52, "hole_barrier_eV": 3.02, "interface_energy_J_per_m2": -0.3, "rough_electron_barrier_at_the_opposite_face_eV": -0.02, "k_mesh": [4, 4, 1], "largest_force_eV_per_angstrom": 0.078, "relaxation_settled": true, "thickest_mixed_layer_angstrom": 1.2, "contact_atoms": 57, "contact_atoms_over_3.6_angstrom_from_the_semiconductors": 32, "structure_from_the_learned_potential": {"lattice_angstrom": [[6.478, 5.61, 0.0], [-8.097, 2.805, 0.0], [0.901, 3.047, 34.344]], "species": ["Si", "Si", "Si", "Si", "Ru", "Ru", "Ru", "Ru", "Ru", "Ru", "Ru", "Ru", "Si", "Si", "Si", "Si", "Si", "Si", "O", "O", "O", "O", "O", "O", "O", "Zn", "Zn", "Zn", "Zn", "Zn", "Zn", "Zn", "O", "O", "O", "O", "O", "O", "O", "Zn", "Zn", "Zn", "Zn", "Zn", "Zn", "Zn", "O", "O", "O", "O", "O", "O", "O", "Zn", "Zn", "Zn", "Zn", "Zn", "Zn", "Zn", "O", "O", "O", "O", "O", "O", "O", "Zn", "Zn", "Zn", "Zn", "Zn", "Zn", "Zn", "O", "O", "O", "O", "O", "O", "O", "Zn", "Zn", "Zn", "Zn", "Zn", "Zn", "Zn", "O", "O", "O", "O", "O", "O", "O", "Zn", "Zn", "Zn", "Zn", "Zn", "Zn", "Zn", "O", "O", "O", "O", "O", "O", "O", "Zn", "Zn", "Zn", "Zn", "Zn", "Zn", "Zn", "O", "O", "O", "O", "O", "O", "O", "Si", "Zn", "Zn", "O", "O", "Zn", "O", "Zn", "Zn", "Zn", "O", "O", "O", "O", "Si", "Si", "Ru", "Si", "Si", "Ru", "Ru", "Ru", "Ru", "Ru", "Ru", "Ru", "Ru", "Ru", "Si", "Si", "Si", "Ru", "Ru", "Si", "Ru", "Ru", "Ru", "Ru", "Ru", "Ru", "Si", "Si", "Si", "Si", "Ru", "Ru", "Ru", "Ru", "Ru", "Ru", "Ru", "Ru"], "cartesian_positions_angstrom": [[0.745, 6.364, -14.355], [-2.544, 3.474, -14.364], [1.246, 2.35, -13.939], [4.409, 5.277, -13.894], [-0.228, 4.121, -13.539], [-3.487, 1.377, -13.28], [-5.523, 3.766, -12.657], [-2.363, 6.707, -12.597], [2.401, 4.059, -12.588], [-0.486, 1.298, -12.574], [0.457, 6.631, -12.067], [-2.683, 3.874, -12.081], [-4.192, 5.476, -11.539], [-7.279, 2.726, -11.096], [-0.665, 4.746, -11.327], [0.953, 2.57, -11.186], [-3.431, 1.544, -10.903], [4.941, 4.735, -10.613], [4.243, 6.156, -10.138], [1.654, 6.569, -10.239], [1.288, 1.301, -10.039], [3.952, 3.508, -9.971], [-3.086, 2.98, -10.158], [0.19, 3.723, -10.158], [-1.723, 7.582, -9.757], [-3.23, 3.686, -8.288], [1.597, 6.54, -8.256], [-6.516, 3.778, -8.051], [3.295, 3.7, -8.02], [0.013, 3.754, -8.125], [-1.613, 6.637, -7.934], [-1.659, 0.94, -8.047], [3.194, 5.592, -7.528], [-3.17, 5.525, -7.517], [-4.877, 2.811, -7.594], [-0.002, 5.63, -7.563], [1.639, 2.854, -7.504], [-1.598, 2.813, -7.561], [-0.032, 0.102, -7.358], [-4.852, 2.8, -5.583], [-3.228, 5.574, -5.511], [-1.623, 2.818, -5.551], [0.012, 5.613, -5.537], [-0.006, 0.031, -5.4], [1.623, 2.818, -5.499], [3.219, 5.616, -5.525], [-6.445, 3.755, -4.911], [3.26, 3.742, -4.928], [-3.244, 3.717, -4.921], [-1.615, 6.537, -4.923], [-1.655, 0.96, -4.906], [-0.005, 3.748, -4.93], [1.609, 6.556, -4.926], [-6.478, 3.74, -2.929], [3.239, 3.74, -2.929], [-3.239, 3.74, -2.929], [-1.619, 6.545, -2.929], [-1.619, 0.935, -2.929], [0.0, 3.74, -2.929], [1.619, 6.545, -2.929], [-4.858, 2.805, -2.296], [-3.239, 5.61, -2.296], [-1.619, 2.805, -2.296], [0.0, 5.61, -2.296], [0.0, 0.0, -2.296], [1.619, 2.805, -2.296], [3.239, 5.61, -2.296], [-4.858, 2.805, -0.316], [-3.239, 5.61, -0.316], [-1.619, 2.805, -0.316], [0.0, 5.61, -0.316], [0.0, 0.0, -0.316], [1.619, 2.805, -0.316], [3.239, 5.61, -0.316], [-6.478, 3.74, 0.316], [3.239, 3.74, 0.316], [-3.239, 3.74, 0.316], [-1.619, 6.545, 0.316], [-1.619, 0.935, 0.316], [0.0, 3.74, 0.316], [1.619, 6.545, 0.316], [-6.478, 3.74, 2.296], [3.239, 3.74, 2.296], [-3.239, 3.74, 2.296], [-1.619, 6.545, 2.296], [-1.619, 0.935, 2.296], [0.0, 3.74, 2.296], [1.619, 6.545, 2.296], [-4.858, 2.805, 2.929], [-3.239, 5.61, 2.929], [-1.619, 2.805, 2.929], [0.0, 5.61, 2.929], [0.0, 0.0, 2.929], [1.619, 2.805, 2.929], [3.239, 5.61, 2.929], [-4.849, 2.799, 4.883], [-3.239, 5.6, 4.889], [-1.629, 2.787, 4.882], [0.004, 5.615, 4.889], [-0.012, 0.0, 4.89], [1.622, 2.798, 4.893], [3.232, 5.615, 4.885], [-6.472, 3.731, 5.552], [3.237, 3.744, 5.553], [-3.235, 3.732, 5.562], [-1.622, 6.544, 5.539], [-1.628, 0.929, 5.574], [-0.006, 3.731, 5.533], [1.62, 6.548, 5.569], [-0.113, 3.761, 7.463], [-6.454, 3.609, 7.487], [3.322, 3.817, 7.491], [-1.629, 6.542, 7.493], [-3.22, 3.714, 7.516], [-1.651, 0.922, 7.534], [1.63, 6.562, 7.527], [1.605, 2.791, 8.088], [6.457, 5.601, 8.16], [-0.002, 5.612, 8.125], [-3.23, 5.587, 8.145], [-1.63, 2.769, 8.246], [-4.813, 2.808, 8.251], [3.209, 5.636, 8.256], [1.627, 2.79, 9.753], [-8.037, 2.82, 10.134], [-0.035, 5.527, 10.084], [2.98, 3.566, 10.207], [-6.478, 4.04, 10.239], [-3.298, 5.63, 10.118], [0.295, 3.577, 10.272], [-1.491, 2.692, 10.227], [-4.78, 2.961, 10.23], [3.037, 5.546, 10.252], [-1.636, 6.533, 10.599], [-1.69, 0.751, 10.836], [1.434, 6.661, 10.813], [-3.001, 3.802, 10.895], [4.656, 6.175, 12.602], [1.138, 6.953, 12.579], [-1.603, 6.518, 12.658], [1.338, 3.098, 12.8], [-2.785, 3.974, 12.7], [-5.424, 3.861, 12.868], [2.542, 5.065, 13.35], [-0.871, 2.584, 13.527], [-7.527, 3.039, 13.616], [-3.78, 5.966, 13.708], [-0.117, 5.079, 13.796], [-3.471, 2.039, 13.914], [4.711, 5.759, 14.958], [1.698, 2.753, 15.052], [-1.748, 6.661, 15.163], [-4.739, 3.77, 15.076], [2.338, 5.194, 15.663], [-2.415, 4.286, 15.536], [0.696, 7.124, 15.536], [-0.835, 2.399, 15.798], [0.56, 0.535, 16.427], [4.02, 3.561, 16.432], [0.183, 4.524, 16.589], [-3.154, 1.725, 16.598], [-4.877, 3.805, 17.422], [-1.521, 6.422, 17.484], [1.611, 2.84, 17.553], [4.879, 5.607, 17.559], [-2.435, 4.162, 18.016], [0.879, 7.034, 17.965], [-0.726, 2.255, 18.191], [2.503, 5.102, 18.156], [-7.159, 3.059, 19.014], [-3.861, 5.956, 19.064], [-0.162, 4.81, 19.174], [-3.398, 2.134, 19.16], [1.632, 2.791, 19.934], [4.854, 5.689, 19.972]]}, "structure_relaxed_in_r2scan": {"lattice_angstrom": [[6.478, 5.61, 0.0], [-8.097, 2.805, 0.0], [0.92, 3.027, 34.383]], "species": ["Si", "Si", "Si", "Si", "Ru", "Ru", "Ru", "Ru", "Ru", "Ru", "Ru", "Ru", "Si", "Si", "Si", "Si", "Si", "Si", "O", "O", "O", "O", "O", "O", "O", "Zn", "Zn", "Zn", "Zn", "Zn", "Zn", "Zn", "O", "O", "O", "O", "O", "O", "O", "Zn", "Zn", "Zn", "Zn", "Zn", "Zn", "Zn", "O", "O", "O", "O", "O", "O", "O", "Zn", "Zn", "Zn", "Zn", "Zn", "Zn", "Zn", "O", "O", "O", "O", "O", "O", "O", "Zn", "Zn", "Zn", "Zn", "Zn", "Zn", "Zn", "O", "O", "O", "O", "O", "O", "O", "Zn", "Zn", "Zn", "Zn", "Zn", "Zn", "Zn", "O", "O", "O", "O", "O", "O", "O", "Zn", "Zn", "Zn", "Zn", "Zn", "Zn", "Zn", "O", "O", "O", "O", "O", "O", "O", "Zn", "Zn", "Zn", "Zn", "Zn", "Zn", "Zn", "O", "O", "O", "O", "O", "O", "O", "Si", "Zn", "Zn", "O", "O", "Zn", "O", "Zn", "Zn", "Zn", "O", "O", "O", "O", "Si", "Si", "Ru", "Si", "Si", "Ru", "Ru", "Ru", "Ru", "Ru", "Ru", "Ru", "Ru", "Ru", "Si", "Si", "Si", "Ru", "Ru", "Si", "Ru", "Ru", "Ru", "Ru", "Ru", "Ru", "Si", "Si", "Si", "Si", "Ru", "Ru", "Ru", "Ru", "Ru", "Ru", "Ru", "Ru"], "cartesian_positions_angstrom": [[0.785, 6.406, -14.371], [-2.566, 3.458, -14.356], [1.232, 2.396, -13.983], [4.436, 5.258, -13.926], [-0.253, 4.152, -13.579], [-3.474, 1.355, -13.285], [-5.569, 3.794, -12.703], [-2.36, 6.705, -12.586], [2.386, 4.056, -12.611], [-0.471, 1.3, -12.615], [0.476, 6.613, -12.073], [-2.687, 3.85, -12.072], [-4.191, 5.47, -11.564], [-7.281, 2.711, -11.104], [-0.65, 4.723, -11.352], [0.968, 2.528, -11.2], [-3.445, 1.552, -10.893], [4.912, 4.731, -10.635], [4.218, 6.144, -10.124], [1.648, 6.603, -10.2], [1.304, 1.272, -10.032], [3.94, 3.491, -9.979], [-3.072, 2.961, -10.116], [0.185, 3.69, -10.185], [-1.749, 7.582, -9.772], [-3.231, 3.682, -8.297], [1.596, 6.538, -8.254], [-6.514, 3.777, -8.065], [3.296, 3.697, -8.06], [0.01, 3.744, -8.164], [-1.613, 6.641, -7.978], [-1.658, 0.936, -8.109], [3.199, 5.585, -7.518], [-3.165, 5.522, -7.519], [-4.882, 2.811, -7.57], [-0.012, 5.622, -7.57], [1.64, 2.858, -7.506], [-1.593, 2.8, -7.554], [-0.038, 0.104, -7.36], [-4.851, 2.8, -5.58], [-3.224, 5.573, -5.528], [-1.619, 2.813, -5.565], [0.01, 5.611, -5.558], [-0.009, 0.032, -5.414], [1.626, 2.821, -5.515], [3.222, 5.613, -5.534], [-6.447, 3.757, -4.901], [3.264, 3.738, -4.917], [-3.24, 3.716, -4.91], [-1.613, 6.537, -4.914], [-1.656, 0.958, -4.894], [-0.003, 3.747, -4.92], [1.607, 6.551, -4.917], [-6.478, 3.74, -2.929], [3.239, 3.74, -2.929], [-3.239, 3.74, -2.929], [-1.619, 6.545, -2.929], [-1.619, 0.935, -2.929], [0.0, 3.74, -2.929], [1.619, 6.545, -2.929], [-4.858, 2.805, -2.296], [-3.239, 5.61, -2.296], [-1.619, 2.805, -2.296], [0.0, 5.61, -2.296], [0.0, 0.0, -2.296], [1.619, 2.805, -2.296], [3.239, 5.61, -2.296], [-4.858, 2.805, -0.316], [-3.239, 5.61, -0.316], [-1.619, 2.805, -0.316], [0.0, 5.61, -0.316], [0.0, 0.0, -0.316], [1.619, 2.805, -0.316], [3.239, 5.61, -0.316], [-6.478, 3.74, 0.316], [3.239, 3.74, 0.316], [-3.239, 3.74, 0.316], [-1.619, 6.545, 0.316], [-1.619, 0.935, 0.316], [0.0, 3.74, 0.316], [1.619, 6.545, 0.316], [-6.478, 3.74, 2.296], [3.239, 3.74, 2.296], [-3.239, 3.74, 2.296], [-1.619, 6.545, 2.296], [-1.619, 0.935, 2.296], [0.0, 3.74, 2.296], [1.619, 6.545, 2.296], [-4.858, 2.805, 2.929], [-3.239, 5.61, 2.929], [-1.619, 2.805, 2.929], [0.0, 5.61, 2.929], [0.0, 0.0, 2.929], [1.619, 2.805, 2.929], [3.239, 5.61, 2.929], [-4.857, 2.8, 4.891], [-3.246, 5.6, 4.898], [-1.633, 2.789, 4.889], [0.001, 5.613, 4.899], [-0.012, 0.002, 4.9], [1.616, 2.795, 4.904], [3.226, 5.614, 4.893], [-6.476, 3.728, 5.558], [3.231, 3.744, 5.547], [-3.242, 3.73, 5.552], [-1.627, 6.542, 5.523], [-1.634, 0.929, 5.559], [-0.013, 3.73, 5.53], [1.617, 6.55, 5.563], [-0.121, 3.763, 7.47], [-6.461, 3.616, 7.508], [3.303, 3.813, 7.495], [-1.642, 6.543, 7.489], [-3.238, 3.709, 7.517], [-1.667, 0.924, 7.527], [1.624, 6.574, 7.534], [1.594, 2.8, 8.075], [6.437, 5.599, 8.138], [-0.009, 5.621, 8.104], [-3.243, 5.582, 8.124], [-1.645, 2.767, 8.231], [-4.821, 2.81, 8.269], [3.2, 5.633, 8.248], [1.598, 2.794, 9.742], [-8.077, 2.82, 10.121], [-0.053, 5.546, 10.07], [2.962, 3.556, 10.194], [-6.524, 4.036, 10.197], [-3.312, 5.616, 10.103], [0.263, 3.592, 10.228], [-1.511, 2.687, 10.221], [-4.806, 2.978, 10.275], [3.021, 5.541, 10.255], [-1.66, 6.533, 10.588], [-1.721, 0.758, 10.854], [1.42, 6.663, 10.815], [-2.972, 3.82, 10.929], [4.635, 6.155, 12.621], [1.172, 6.931, 12.588], [-1.65, 6.578, 12.667], [1.451, 3.062, 12.84], [-2.773, 3.98, 12.729], [-5.402, 3.764, 12.95], [2.52, 5.091, 13.377], [-0.819, 2.569, 13.503], [-7.57, 3.048, 13.626], [-3.791, 5.956, 13.746], [-0.161, 5.083, 13.773], [-3.404, 2.047, 13.921], [4.711, 5.754, 14.997], [1.729, 2.724, 15.102], [-1.667, 6.619, 15.188], [-4.638, 3.796, 15.11], [2.33, 5.158, 15.685], [-2.36, 4.277, 15.568], [0.753, 7.165, 15.521], [-0.729, 2.442, 15.771], [0.55, 0.516, 16.44], [4.046, 3.558, 16.447], [0.206, 4.562, 16.598], [-3.106, 1.707, 16.576], [-4.901, 3.83, 17.417], [-1.524, 6.458, 17.53], [1.601, 2.861, 17.571], [4.896, 5.62, 17.572], [-2.454, 4.182, 18.023], [0.898, 7.049, 17.948], [-0.757, 2.302, 18.166], [2.532, 5.11, 18.15], [-7.113, 3.075, 19.061], [-3.847, 5.946, 19.092], [-0.13, 4.841, 19.176], [-3.413, 2.12, 19.158], [1.646, 2.778, 19.93], [4.88, 5.668, 19.974]]}}], "notes_on_the_results": {"known_limit": "This design's search didn't favour stoichiometric faces.", "notes": ["in cell 1 one or more of the contact's atoms have at least four O neighbours, as in their oxide, which the mixed layer's thickness can miss; the barrier is that of this reacted interface", "in cell 1 the two interfaces together hold much more O than the semiconductor's formula gives, as the search could add and remove atoms; a real contact with less O to draw on could have another barrier", "the chemical potentials given are in the middle of the range that the two crystals allow; the search could add or remove atoms at those, as if from a reservoir, and the interface energy includes what that gained; had the two crystals been their only source, with pure elements left over, the same cells would give about 1.8 J/m², or less if those elements reacted in turn", "at electron barriers under 0.37 eV the Fermi level is inside r²SCAN's own conduction band, whose electrons may hold the barrier up"]}, "run_times": ["structure search with the learned potential PET-MAD (175 atoms): 1,226 s on 16 vCPUs (AMD EPYC).", "r²SCAN relaxation in our DFT code (175 atoms): 153 s on 16 vCPUs (AMD EPYC).", "r²SCAN single point in our DFT code (175 atoms): 707 s on 16 vCPUs (AMD EPYC)."]}